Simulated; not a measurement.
{"step": "cyclo[CCCHCHCHCH]* + O* → cyclo[CCCCHCHCH]* + OH*", "face": "Rh(211)", "about": "Part of a network of reactions for the thermal atomic layer deposition of Rh on itself. The slab was cut from the crystal at rev-vdW-DF2's lattice (a = 3.811 Å), and is 8.4 Å thick, with its lowest 50% of atoms held. It has (111) terraces three atoms wide, between (100) steps. In rev-vdW-DF2's tests of this slab with Cl, CO and an adatom, a finer k-mesh than the energies' moved an energy of adsorption by up to 0.02 eV (1.3%), a wider cell (where the site was the same) by 0.006 eV (0.4%), and more held layers by 0.03 eV (1.7%), where the percentages are of those energies' mean size. The clean slab has no moment in rev-vdW-DF2, but r²SCAN+rVV10 has a magnetic state that is 2 meV an atom lower, which isn't used.", "method": "Plane-wave PAW DFT in our DFT code. rev-vdW-DF2 made the structures and vibrations, from starts that learned potentials proposed, and r²SCAN+rVV10, optB88-vdW and RPBE are single points on those structures. optB88-vdW is close kin to rev-vdW-DF2, so their agreement shows little, and RPBE has no dispersion, so it binds large fragments too weakly. A star marks what is adsorbed. Each fragment is alone in its cell on a clean face, where a film that grows is crowded and rough. Energies are electronic, with no zero-point energy unless they say so. The slab is Rh72, with its lowest 36 atoms held, in a cell of 1.07 nm² by 25 Å, with a dipole correction. Its k-mesh is 2×2 shifted for structures and 3×3 for energies, which are extrapolated from a Gaussian smearing of 0.2 eV. Each energy had a search for lower electronic states. rev-vdW-DF2's also tested for a magnet, and the other methods have spin only where it found one. Wavenumbers are with the slab held still, so by the reduced mass the stretch of a bond to one of its atoms is too low, by up to about half where that atom is much the lighter. Reactants and products are each at their lowest found, and apart, from runs that aren't among those timed here. Atoms count as bonded within 1.22 times the sum of their covalent radii plus 0.1 Å, and hollows of different stacking aren't told apart.", "search": "The learned potential PET-MAD began 18 scans and 40 guesses with the bonds half made, and refined the lowest, which it also tried at 24 other places. Another learned potential climbed from 32 copies of the lowest tops. DFT tried 4 of the lowest paths, and a lower one may exist. Moves between sites and conformers are taken to be faster than the step. One calculator jumped between all these structures, which is the likely cause of any warning on its trajectory's energy.", "known_errors": ["Against 15 barriers of small molecules on Ru, Rh, Ir and NiAl, derived from measurements (three are those of functionals that match molecular beams, one of them RPBE), the mean absolute error was 0.41 eV (46% of the mean size) in rev-vdW-DF2, 0.50 (55%) in r²SCAN+rVV10, 0.35 (39%) in optB88-vdW and 0.16 (18%) in RPBE. On average rev-vdW-DF2 put the 7 from the gas 0.56 eV (77%) too low, the 5 splittings on the surface 0.29 eV (31%) too low and the 3 recombinations 0.28 eV (22%) too high. In rev-vdW-DF2, 29 differences between them of over 0.2 eV (0.87 on average) were 58% off, and 86% had the right sign. So rev-vdW-DF2 missed our pass mark (0.2 eV and 25%, with differences under 50% off and 85% right in sign). RPBE met it. Trends between faces are barely tested. No measured case had a halogen, a precursor or a large ligand, or was on Mo or a silicide.", "A random 162 steps were searched again on PET-MAD alone, about three times as hard and from another seed. In rev-vdW-DF2 its top was over 0.1 eV lower (about 14% of a typical barrier) in 24, and that much higher in 11. Only 10 of the lower ones were converged saddles that lead to the products, and those were at most 0.5 eV lower.", "As a test of the program alone, VASP made r²SCAN+rVV10 single points on the same structures for 1099 steps of smaller fragments without spin. Its barriers differed from our DFT code's by a mean 0.004 eV (0.6% of their mean size), and by at most 0.03."], "outcome": "The top is a saddle that was converged on DFT's forces, with a negative curvature along its mode. DFT relaxations from its two sides gave the structures before and after it. Those could stop at 0.05 eV/Å, so either may be a shelf and no true minimum.", "top_above_the_reactants_eV": {"rev-vdW-DF2": 1.63, "r²SCAN+rVV10": 1.66, "optB88-vdW": 1.59, "RPBE": 1.55, "range": "0.11 eV, 7% of their mean size (0.07 eV without RPBE)"}, "reaction_energy_eV": {"rev-vdW-DF2": 0.19, "r²SCAN+rVV10": 0.12, "optB88-vdW": 0.13, "RPBE": -0.07, "range": "0.26 eV, 204% of their mean size (0.07 eV without RPBE)", "signs": "differ, but only by RPBE's"}, "rates": {"about": "By transition-state theory, at kT/h over the highest in free energy of the top and the two sides, with no tunnelling, diffusion or count of equivalent paths. Where two fragments meet, a constant is per site, and is to be multiplied by both coverages. The adsorbate's atoms vibrate harmonically on a rigid slab, with imaginary modes and those under 50 cm⁻¹ raised to that, which understates the entropy of what is loosely bound.", "°C": [200, 300, 400], "forward": {"rev-vdW-DF2_zero_point_change_to_the_top_eV": -0.16, "rev-vdW-DF2_prefactor_over_the_top_at_300_°C_per_s": "2.4e+13", "log10_rate_constant_per_s": {"rev-vdW-DF2": [-2.4, 0.4, 2.4], "r²SCAN+rVV10": [-2.7, 0.2, 2.2], "optB88-vdW": [-1.9, 0.8, 2.7], "RPBE": [-1.6, 1.1, 3.0], "range": [1.1, 0.9, 0.8], "range_without_RPBE": [0.8, 0.6, 0.5]}}, "backward": {"rev-vdW-DF2_zero_point_change_to_the_top_eV": -0.15, "rev-vdW-DF2_prefactor_over_the_top_at_300_°C_per_s": "3.2e+12", "log10_rate_constant_per_s": {"rev-vdW-DF2": [-1.2, 1.2, 2.9], "r²SCAN+rVV10": [-2.3, 0.3, 2.1], "optB88-vdW": [-1.4, 1.0, 2.7], "RPBE": [-3.2, -0.4, 1.5], "range": [2.0, 1.6, 1.4], "range_without_RPBE": [1.1, 0.9, 0.8]}}}, "in_rev-vdW-DF2": {"apart": {"cyclo[CCCHCHCHCH]*": "C to 2 Rh (×2); C to 1 Rh (×4)", "O*": "O to 2 Rh", "cyclo[CCCCHCHCH]*": "C to 3 Rh; C to 2 Rh; C to 1 Rh", "OH*": "O to 2 Rh"}, "along_the_path": {"before": {"eV_against_the_top_on_the_structures_mesh": -0.96, "parting_C9–H10_Å": 1.1, "forming_H10–O11_Å": 2.23, "bonded": "C to 2 Rh (×2); C to 1 Rh (×2); O to 3 Rh"}, "top": {"eV_against_the_top_on_the_structures_mesh": 0.0, "parting_C9–H10_Å": 1.37, "forming_H10–O11_Å": 1.26, "bonded": "C to 2 Rh (×2); C to 1 Rh; O to 2 Rh"}, "after": {"eV_against_the_top_on_the_structures_mesh": -0.85, "parting_C9–H10_Å": 2.44, "forming_H10–O11_Å": 0.98, "bonded": "C to 3 Rh; C to 2 Rh; C to 1 Rh; O to 2 Rh"}}, "at_the_top": {"bonds_to_the_slab_Å": {"C1–Rh(s)": [2.02, 2.47], "C2–Rh(s)": [2.04, 2.07], "C9–Rh(s)": [2.1], "O11–Rh(s)": [2.03, 2.06]}, "own_bonds_Å": {"C1–C2": 1.43, "C2–C3": 1.42, "C3–C5": 1.41, "C5–C7": 1.4, "C1–C9": 1.42, "C7–C9": 1.42, "C9–H10": 1.37}, "bader_charge_e": -1.01, "bader_charges_e": {"C1": -0.19, "C2": -0.22, "C3": -0.04, "C5": -0.01, "C7": -0.0, "C9": -0.24, "O11": -0.86}, "work_function_eV": {"clean": 5.15, "with_it": 4.74}, "d_band_centre_of_the_bonded_atoms_when_clean_eV": -1.73, "largest_move_of_a_slab_atom_Å": 0.13, "wavenumbers_cm-1": "1417i 54 128 189 215 229 274 290 357 412 461 494 626 642 659 715 847 927 939 946 1004 1030 1075 1145 1187 1265 1299 1345 1441 1460 3062 3070 3087", "structure_Å": "C1 0.00 0.00 0.50; C2 -0.52 -1.19 1.09; C3 -0.03 -1.63 2.35; H4 -0.49 -2.48 2.86; C5 1.02 -0.91 2.95; H6 1.44 -1.28 3.90; C7 1.50 0.27 2.40; H8 2.28 0.83 2.91; C9 0.92 0.81 1.22; H10 0.66 2.15 1.32; O11 0.39 3.37 1.17; Rh(s) -0.81 0.52 -1.27; Rh(s) 1.72 1.35 -0.65; Rh(s) -2.29 -1.27 0.07; Rh(s) -0.12 -2.95 0.07; Rh(s) -0.49 3.12 -0.67; Rh(s) 1.96 3.91 0.01"}}, "run_times": ["a search for a fragment's poses with the learned potential PET-MAD (82 atoms): 1,091 s on 16 vCPUs (Intel Xeon).", "a search for a step's saddles with the learned potential PET-MAD (83 atoms): 1,130 s on 16 vCPUs (AMD EPYC).", "rev-vdW-DF2 search for a saddle and its ends in our DFT code, with the learned potential PET-MAD choosing the steps, 2 runs (83 atoms): 640 to 873 s each on 16 vCPUs (AMD EPYC).", "rev-vdW-DF2 relaxation of a slab in our DFT code (72 atoms): 34 s on 16 vCPUs (AMD EPYC).", "rev-vdW-DF2 single point on a slab in our DFT code, with a search for lower electronic states, 3 runs (72 to 83 atoms): 25 to 1,211 s each on 16 vCPUs (AMD EPYC, Intel Xeon).", "r²SCAN+rVV10 single point on a slab in our DFT code, with a search for lower electronic states, 2 runs (72 to 83 atoms): 122 to 152 s each on 16 vCPUs (AMD EPYC).", "optB88-vdW single point on a slab in our DFT code, with a search for lower electronic states, 2 runs (72 to 83 atoms): 38 to 63 s each on 16 vCPUs (AMD EPYC).", "RPBE single point on a slab in our DFT code, with a search for lower electronic states, 2 runs (72 to 83 atoms): 29 to 147 s each on 16 vCPUs (AMD EPYC, Intel Xeon).", "searches for saddles and their ends with a learned potential, and not DFT (83 atoms): 26 s on one shared H100.", "rev-vdW-DF2 force constants of an adsorbate by finite differences in our DFT code, 2 runs (83 atoms): 619 to 753 s each on 16 vCPUs (AMD EPYC)."]}